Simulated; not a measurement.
{"formula": "La2Ni4SnGe3", "space_group": "P-4m2", "property": "optical response and colour of a metal", "method": {"name": "r²SCAN", "program": "dft", "known_error": "In our tests on 21 metals, its reflectance near 633 nm missed the measured one by 4 percentage points in the median, but by 19 to 28 in copper, TiN and AuAl₂, and in an earlier test by 38 in VN."}, "notes": ["The spectrum is that of independent particles, without local fields or spin–orbit coupling. The free electrons' damping isn't calculated, but taken as 0.1 eV. The transitions between bands are smeared by 0.1 eV, and their lifetimes, which would smooth peaks and dips, are left out.", "A reflectance is a flat surface's at normal incidence, and the colour is that of its mirror reflection in daylight. They and ε are means over polarisations. The film is free-standing and has that mean ε, and the sunlight is AM1.5G. The sphere is far smaller than the wavelength, and a value for a range is a mean over photon energy.", "r²SCAN misplaces the f levels of La, so the transitions from or to them are unreliable.", "The lowest plasmon is taken as the first energy at which ε₁ rises through zero with an ε₂ under 2, or under 5 if that zero is sharp. The strongest peak of energy loss can lie far higher. Over 8 eV ε₁ often grazes zero, so the plasmon can be many eV wide, and another zero could have counted. Its energy hasn't been tested against measurement."], "structure": {"cell": {"a": 4.247, "c": 9.886}, "sites": [["La", "2g", 0, 0.5, 0.2382], ["Ni", "1a", 0, 0, 0], ["Ni", "1b", 0.5, 0.5, 0], ["Ni", "2g", 0, 0.5, 0.637], ["Sn", "1c", 0.5, 0.5, 0.5], ["Ge", "1d", 0, 0, 0.5], ["Ge", "2g", 0, 0.5, 0.8808]], "relaxed_in": "r²SCAN", "starting_structure": "a calculated one from the Alexandria database"}, "values": {"unscreened_plasma_energy_of_free_electrons_eV": 4.33, "least_unscreened_plasma_energy_over_polarisations_eV": 3.51, "polarisation_of_plasmon_and_onset": "across c", "lowest_plasmon_eV": 14.96, "interband_onset_eV": null, "reflectance_percent": {"450 nm": 39, "550 nm": 46, "633 nm": 48, "650 nm": 48}, "permittivity_at_633_nm": {"ε1": -0.85, "ε2": 14}, "interband_ε2": {"0.5 eV": 59, "0.75 eV": 37, "1 eV": 26, "1.25 eV": 18, "1.5 eV": 15, "2 eV": 14, "3 eV": 10, "5 eV": 8.9}, "plasmonic_quality_−ε1/ε2_at_633_nm": 0.06, "colour_CIELAB": {"L*": 73, "a*": 1, "b*": 7, "C*": 7}, "sunlight_absorbed_by_an_opaque_piece_percent": 45, "daylight_through_a_10_nm_film_percent": 36, "width_of_hyperbolic_range_eV": 0.0, "absorption_of_a_small_sphere_in_water_um2_per_um3": {"400 to 700 nm": 19, "700 to 1350 nm": 7.9}, "mean_interband_ε2_from_800_to_2500_nm": 28}, "ground_state": {"method": "r²SCAN", "program": "dft", "energy_above_hull_meV_per_atom": 16, "magnetic_order": "none"}, "notes_on_the_results": {"notes": ["The free electrons' plasma energy is 4.33 eV (4.7 across c and 3.5 along c). The plasmon is given for light polarised across c, where the crystal conducts best. That polarisation's ε₁ first rises through zero at 2.50 eV, but with an ε₂ of 9.7 that is too damped to count as a plasmon. The lowest zero that is sharp, or has little loss, is the plasmon at 14.96 eV.", "Up to 8 eV, the mean ε₂ of the transitions between bands has a local peak of 13 at 4.0 eV. For light polarised across c, the ε₂ of the transitions between bands is already over 1 at 0.3 eV, the lowest energy that is looked at, so no onset is given. A clear window, in which it stays under 1 just above the plasmon, is looked for only where the plasmon lies under 5 eV.", "At 633 nm, by axis, ε is −2.1 + 18i across c and 1.6 + 8.4i along c. Depending on the polarisation, it reflects 54% across c and 36% along c, a contrast of 18 points.", "The absorption of a small sphere of it in water has no strong, clear peak between 0.5 and 5 eV, but rises to 54 μm² per μm³ by 5 eV. The sphere's plasmon needs ε₁ near −3.5 and a small ε₂.", "From 4.31 eV to 5.14 eV, ε₁ is negative for one polarisation and positive for another, and that is the widest of several such stretches. But to count as hyperbolic it has to be larger in size than ε₂ in both, and no such range is 0.05 eV wide. Within that stretch it comes nearest at 4.96 eV, where ε is −1.2 + 8.6i across c and 1.4 + 9.6i along c."]}, "run_times": {"this_property": ["r²SCAN single point with independent-particle optics (10 atoms, 300 k-points, 75-point k-mesh for the optics, 175 bands, k·p interpolation between the k-points): 3.1 min on 4 vCPUs (Intel Xeon)."]}}